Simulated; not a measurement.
{"formula": "SrCoF4", "space_group": "I4/mcm", "property": "relaxed structure and formation energy", "method": {"name": "r²SCAN+U (U = 2.3 eV on Co)", "program": "dft", "known_error": "On oxides and halides with a U in our tests, it missed measured formation enthalpies by 0.03 eV per atom and volumes by 1% on average. Its competing phases and elements may have used any of our builds. Put on one zero, their energies agreed within 0.13 meV per atom in nine of ten, but about one magnetic run in fifty ended in another state."}, "notes": ["A learned potential took the relaxation's first steps, and DFT finished it. No distortion of lower symmetry was looked for, except any that an order of spins or orbitals brings, so the crystal may be unstable against one.", "The hull is built from a list of measured and predicted phases of these elements, in the same method. Most of those were relaxed by a learned potential and then loosely by DFT, which in a few left the potential's cell as it was.", "The energies of the metals with a U, and of O₂, F₂ and Cl₂, each have a shift that is fitted to measured formation enthalpies.", "In our tests on fluorides of Cr and Co, the method favoured the metal's higher valence by about 0.2 eV per metal atom, which bears on the energy above the hull.", "The formation energy is relative to fcc Sr (ferromagnetic in r²SCAN, unlike the real metal; the moments lower that metal by about 8 meV per Sr atom), Co's fitted energy and F₂'s fitted energy.", "In our tests on five chlorides and bromides, the gap in r²SCAN with a U was up to 1.5 eV too narrow. We have tested no fluoride, whose gap may be several eV too narrow.", "r²SCAN+U can choose the wrong magnetic order, or give one to a crystal that really has none."], "caution": "Some of these results are doubtful; see the notes after them.", "structure": {"cell": {"a": 5.596, "c": 10.892}, "sites": [["Sr", "4a", 0, 0, 0.25], ["Co", "4d", 0, 0.5, 0], ["F", "16l", 0.185, 0.685, 0.1217]], "relaxed_in": "r²SCAN+U (U = 2.3 eV on Co)", "before_relaxation": {"source": "a calculated one from the Alexandria database", "space_group": "I4/mcm", "cell": {"a": 5.736, "c": 10.95}, "sites": [["Sr", "4a", 0, 0, 0.25], ["Co", "4d", 0, 0.5, 0], ["F", "16l", 0.1758, 0.6758, 0.1244]]}}, "values": {"formation_energy_eV_per_atom": -3.24, "energy_above_hull_meV_per_atom": 69, "band_gap_eV": 3.96, "gap_is_direct": false, "least_direct_gap_eV": 3.98, "density_g_per_cm3": 4.33, "volume_Å3_per_atom": 14.21, "magnetic_order": "antiferromagnetic", "kind_of_order_is_decided_in_this_method": true, "net_moment_μB_per_formula_unit": 0.0, "dimensions_of_bonding": 3, "is_polar": false, "nearest_neighbours_Å": {"Co–F": 1.97, "Sr–F": 2.48}, "neighbours": {"Sr": "8 F at 2.48 Å", "Co": "4 F at 1.97 Å [CoF₄ square, angles 84 to 96°]", "F": "1 Co at 1.97 Å and 2 Sr at 2.48 Å"}, "shortest_distances_of_other_pairs_Å": {"Sr–Co": 3.9, "Sr–Sr": 3.96, "Co–Co": 3.96}, "lowest_mixture_of_other_formulas": [{"formula": "CoF2", "space_group": "P4_2/mnm", "share_of_atoms": 0.5, "formation_energy_eV_per_atom": -2.363, "structure_is_from": "the Materials Project"}, {"formula": "SrF2", "space_group": "Fm-3m", "share_of_atoms": 0.5, "formation_energy_eV_per_atom": -4.254, "structure_is_from": "the Materials Project"}], "energy_above_that_mixture_meV_per_atom": 69}, "notes_on_the_results": {"notes": ["The lowest orders that were compared lie within 1 meV per magnetic atom of each other, so in this method the crystal would order only below about 10 K, if at all, unless other pairs of spins couple more strongly.", "Through its 8 F, Sr shares edges with 4 Sr, and corners with 8 Co. Through its 4 F, Co shares corners with 8 Sr.", "Another structure of this formula, one built by analogy with a form of BaCoF₄, in space group Cmc2_1, lies 40 meV per atom below the crystal. That structure has a formation energy of −3.280 eV per atom and 13.8 Å³ per atom, and is listed with 12 atoms in its primitive cell. On its own mesh of k-points, that structure's gap is 4.0 eV in r²SCAN+U (a full calculation may find another magnetic order, and a gap that differs by about 1 eV).", "Occupations of the d shells' natural orbitals, out of 1 for each spin, with U = 2.3 eV on Co: Co, majority 1.00 × 4, 0.99 and minority 1.00, 0.99, 0.13, 0.04, 0.02.", "The electrons with a U may settle in several states, and this is the lowest that a search found in this cell.", "The band gap is indirect, from the zone-boundary point k = (0, 0, 1) to Γ. The least direct gap lies at Γ. Here k is in the reciprocal axes of the conventional cell."]}, "run_times": {"relaxation_and_ground_state": ["The learned potential PET-OMat, first guess at the structure, which DFT may not use (12 atoms): 7 s on 4 vCPUs (Intel Xeon).", "r²SCAN+U single point, 15 runs: from 10 s (12 atoms, 32 k-points, light settings) to 51 s (12 atoms, 245 k-points, spin-polarised) on 4 vCPUs (Intel Xeon), summing to 4.9 min.", "r²SCAN+U single point (24 atoms, 32 k-points, spin-polarised, light settings): 33 s on 16 vCPUs (Intel Xeon).", "r²SCAN+U search for the lowest filling of the orbitals, 2 runs (12 atoms, 16 k-points, spin-polarised, light settings): 15 s to 4.8 min each on 4 vCPUs (Intel Xeon).", "r²SCAN+U relaxation (12 atoms, 75 k-points, spin-polarised, 5 steps): 26 s on 4 vCPUs (Intel Xeon).", "r²SCAN+U single point with band energies, 2 runs (12 atoms, 245 k-points, spin-polarised): 11 s (bands at 10 k-points) and 21 s (bands at 63 k-points) on 16 vCPUs (Intel Xeon).", "Together these used 60 vCPU-minutes."]}}